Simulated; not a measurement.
{"formula": "Sr2RhIr3Ga4", "space_group": "P-4m2", "property": "Mössbauer parameters", "of": {"nucleus": "193Ir"}, "method": {"name": "r²SCAN", "program": "dft", "known_error": "These runs use's own PAW data, which differ from the ground state's."}, "notes": ["Spin–orbit coupling is left out, which can move the gradients at and beside Ir. In our tests it moved some heavy elements' by next to nothing, and Bi's in Bi₂Se₃ by over half."], "values": {"sites": {"Ir1": {"isomer_shift_mm_per_s": 0.0, "quadrupole_splitting_mm_per_s": 3.87, "Vzz_1e21_V_per_m2": 25.1, "asymmetry": 0, "Vzz_axis": "along c"}, "Ir2": {"isomer_shift_mm_per_s": 1.1, "quadrupole_splitting_mm_per_s": -1.29, "Vzz_1e21_V_per_m2": -8.33, "asymmetry": 0.08, "Vzz_axis": "along c (towards a neighbouring Ga)"}}, "mean_isomer_shift_mm_per_s": 0.73}, "structure": {"cell": {"a": 4.34, "c": 10.095}, "sites": [["Sr", "2g", 0, 0.5, 0.2414], ["Rh", "1a", 0, 0, 0], ["Ir", "1b", 0.5, 0.5, 0], ["Ir", "2g", 0, 0.5, 0.6263], ["Ga", "1c", 0.5, 0.5, 0.5], ["Ga", "1d", 0, 0, 0.5], ["Ga", "2g", 0, 0.5, 0.8783]], "relaxed_in": "r²SCAN", "starting_structure": "a calculated one from the Alexandria database"}, "ground_state": {"method": "r²SCAN", "program": "dft", "energy_above_hull_meV_per_atom": 35, "magnetic_order": "none"}, "notes_on_the_results": {"notes": ["The parameters are for atoms at rest. Velocities are for the γ ray of 73 keV. The splitting has the sign of eQVzz, for the ground level's tabulated quadrupole moment Q of +751 mb (Stone, IAEA, INDC(NDS)-0833, 2021). A site's number counts its element's sites in the structure's order.", "By Löwdin's projections in the DFT code, Ir1's d orbitals hold 8.17 electrons, and dxy + dx²−y² − (dxz + dyz)/2 − dz² is −0.18, with z along the axis of Vzz; Ir2's d orbitals hold 8.22 electrons, and dxy + dx²−y² − (dxz + dyz)/2 − dz² is 0.00, with z along the axis of Vzz. These counts move charge from anions to cations, so they compare only between sites with like neighbours, and to about 0.03 electron. A positive imbalance makes Vzz more positive, but uneven p orbitals, which aren't counted, often outweigh it.", "The isomer shift is against Ir metal, from the density at the nucleus by a straight line that is fitted to the measured shifts of 7 sites. So few sites make the known error itself unsure, and five of them are complex ions, which we calculated in salts of our own choice."]}, "run_times": {"this_property": ["r²SCAN single point with electric field gradients (10 atoms, 2,048 k-points): 1.7 min on 4 vCPUs (Intel Xeon).", "r²SCAN single point with electric field gradients on a coarser k-mesh as a check (10 atoms, 968 k-points): 88 s on 4 vCPUs (Intel Xeon).", "r²SCAN single point (10 atoms, 486 k-points): 37 s on 4 vCPUs (AMD EPYC).", "Together these used 15 vCPU-minutes."]}}